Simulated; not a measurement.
{"formula": "Cs2CdFe3F12", "space_group": "C2/m", "property": "band gap", "method": {"name": "HSE06, without phonons or spin–orbit coupling", "program": "dft", "known_error": "In our tests on 44 magnetic insulators of 3d metals, HSE06 missed the measured gap, mostly an edge of absorption, by 0.7 eV on average, and was usually too wide."}, "notes": ["Coordinates of k are in the reciprocal axes of the conventional cell.", "The remaining notes are on the crystal's structure and ground state.", "r²SCAN+U can choose the wrong magnetic order, or give one to a crystal that really has none.", "With a U, an order of the d orbitals can distort a crystal far more than it really does."], "caution": "The crystal's structure or ground state is in some doubt; see the notes after the results.", "structure": {"cell": {"a": 12.925, "b": 7.589, "c": 7.461, "beta": 124.84}, "sites": [["Cs", "4i", 0.3785, 0, 0.1457], ["Cd", "2a", 0, 0, 0], ["Fe", "2c", 0, 0, 0.5], ["Fe", "4f", 0.25, 0.25, 0.5], ["F", "4i", 0.0886, 0, 0.8209], ["F", "4i", 0.2939, 0, 0.5428], ["F", "8j", 0.1133, 0.2132, 0.5277], ["F", "8j", 0.138, 0.2178, 0.1876]], "relaxed_in": "r²SCAN+U (U = 2.5 eV on Fe)", "starting_structure": "a calculated one from the Alexandria database"}, "values": {"band_gap_eV": 1.28, "gap_type": "direct", "valence_top_at": "zone-boundary point k = (0.5, 0.5, 0)", "conduction_bottom_at": "zone-boundary point k = (0.5, 0.5, 0)", "least_direct_gap_eV": 1.28, "sizes_of_the_largest_moments_within_atomic_spheres_μB": {"Fe": 4.1, "F": 0.12}}, "ground_state": {"method": "r²SCAN+U", "program": "dft", "energy_above_hull_meV_per_atom": 8, "band_gap_eV": 0.71, "magnetic_order": "ferrimagnetic", "kind_of_order_is_decided_in_this_method": false}, "notes_on_the_results": {"notes": ["Both edges belong to the minority spin.", "The remaining notes are on the crystal's structure and ground state.", "The crystal's relaxation began in space group R-3m with 18 atoms in the primitive cell, and didn't keep that symmetry.", "The magnetic order is undecided, since the lowest states are too close to rank with confidence."]}, "run_times": {"this_property": ["HSE06 single point with band energies (18 atoms, 3×3×3 k-mesh, bands at 8 k-points, spin-polarised): 50 s on 16 vCPUs (AMD EPYC)."]}}